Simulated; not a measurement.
{"formula": "BaSe3", "space_group": "C2/m", "property": "relaxed structure and formation energy", "method": {"name": "r²SCAN+rVV10", "program": "dft"}, "notes": ["A learned potential took the relaxation's first steps, and DFT finished it. No distortion of lower symmetry was looked for, except any that an order of spins or orbitals brings, so the crystal may be unstable against one.", "The hull is built from a list of measured and predicted phases of these elements, in the same method. Most of those were relaxed by a learned potential and then loosely by DFT, which in a few left the potential's cell as it was.", "A label such as Se1 counts that element's sites, in the structure's order.", "The formation energy is relative to bcc Ba and trigonal Se."], "caution": "Some of these results are doubtful; see the notes after them.", "structure": {"cell": {"a": 10.477, "b": 5.052, "c": 4.447, "beta": 100.86}, "sites": [["Ba", "2a", 0, 0, 0], ["Se", "2d", 0, 0.5, 0.5], ["Se", "4i", 0.2578, 0, 0.5844]], "relaxed_in": "r²SCAN+rVV10", "before_relaxation": {"source": "a calculated one from the Alexandria database", "space_group": "C2/m", "cell": {"a": 10.636, "b": 5.099, "c": 4.557, "beta": 100.47}, "sites": [["Ba", "2a", 0, 0, 0], ["Se", "2d", 0, 0.5, 0.5], ["Se", "4i", 0.2586, 0, 0.5807]]}}, "values": {"formation_energy_eV_per_atom": -1.185, "energy_above_hull_meV_per_atom": 82, "cohesive_energy_eV_per_atom": 3.77, "band_gap_eV": 0.0, "states_at_fermi_level_per_eV_per_atom": 0.08, "unenhanced_sommerfeld_coefficient_mJ_per_K2_per_mol_of_atoms": 0.19, "density_g_per_cm3": 5.38, "volume_Å3_per_atom": 28.9, "magnetic_order": "none", "dimensions_of_bonding": 3, "is_polar": false, "nearest_neighbours_Å": {"Se–Se": 2.63, "Ba–Se": 3.37}, "neighbours": {"Ba": "12 Se at 3.37 to 3.80 Å", "Se1": "2 Se at 2.63 Å (180° apart) and 4 Ba at 3.37 Å", "Se2": "3 Se at 2.63 Å and 4 Ba (1 at 3.38, 1 at 3.55 and 2 at 3.80 Å)"}, "lowest_mixture_of_other_formulas": [{"formula": "BaSe2", "space_group": "C2/c", "share_of_atoms": 0.75, "formation_energy_eV_per_atom": -1.632, "structure_is_from": "the Materials Project"}, {"formula": "Se", "share_of_atoms": 0.25}], "energy_above_that_mixture_meV_per_atom": 39}, "measured": ["Measured on BaSe3 (P-421m): band gap 1.6 eV (powder, optical absorption edge).", "Measured on BaSe3 (BaS3 type, P-421m): density 5.52 g/cm³ (X-ray powder diffraction).", "Measured on BaSe3 (P-421m): volume 28.15 Å³/atom (diffraction)."], "notes_on_the_results": {"notes": ["The states at the Fermi level are averaged over about 0.1 eV. Its bands overlap so little that this average may be what gives it most of them, so they and the Sommerfeld coefficient are only rough.", "Through its 12 Se, Ba shares faces with 4 Ba, edges with 8 Ba, and corners with 4 Ba.", "The crystal lies 82 meV per atom above another structure of this formula, a measured one (COD 7221478) in space group P-42_1m. That structure has a formation energy of −1.266 eV per atom and 28.2 Å³ per atom, and is listed with 8 atoms in its primitive cell. On its own mesh of k-points, that structure's gap is 1.4 eV in r²SCAN+rVV10.", "No moments survive from a start with parallel spins.", "It has no gap, as the valence and conduction bands overlap, by at least 0.15 eV.", "Its bands, in r²SCAN+rVV10, touch or overlap only slightly, and that functional can close a real gap."], "on_the_method": {"known_error": "On compounds with a large volume per atom in our tests, it missed measured formation enthalpies by 0.06 eV per atom and volumes by 1.7% on average. Its competing phases and elements may have used any of our builds. Put on one zero, their energies agreed within 0.13 meV per atom in nine of ten, but about one magnetic run in fifty ended in another state."}}, "run_times": {"relaxation_and_ground_state": ["The learned potential PET-MAD, first guess at the structure, which DFT may not use (4 atoms): 14 s on 4 vCPUs (AMD EPYC).", "r²SCAN+rVV10 single point, 3 runs (4 atoms): from 7 s (80 k-points, spin-polarised) to 22 s (336 k-points, spin-polarised, light settings) on 4 vCPUs, summing to 38 s.", "r²SCAN+rVV10 relaxation (4 atoms, 192 k-points, 6 steps): 17 s on 4 vCPUs (Intel Xeon).", "r²SCAN+rVV10 relaxation, 2 runs (4 atoms, 5 steps): 14 s (360 k-points) and 46 s (1,920 k-points) on 16 vCPUs (Intel Xeon).", "r²SCAN+rVV10 single point with band energies, 2 runs (4 atoms, 420 k-points): 19 s (bands at 572 k-points) and 20 s (bands at 1,817 k-points) on 16 vCPUs (Intel Xeon).", "r²SCAN+rVV10 single point with band energies, 2 runs (4 atoms, 420 k-points): 9 s (bands at 15 k-points) and 21 s (bands at 23 k-points) on 4 vCPUs.", "Together these used 33 vCPU-minutes."]}}